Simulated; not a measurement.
{"formula": "ScZrAu2Ga2", "space_group": "P-6m2", "property": "surface energy and work function", "of": {"face": "(0 0 0 1)", "termination": "half a plane of Sc, with Au at 1.49 Å beneath it as cut"}, "method": {"name": "r²SCAN on a slab", "program": "dft", "known_error": "In our r²SCAN tests, work functions were 0.2 eV too low on average and up to 0.7 (37 faces of 16 crystals), and five elements' mean surface energies within 21% of measurement; compounds' are untested."}, "notes": ["The surface stress is rough: in our test on one face of a metal, it went from 0.8 to 1.9 N/m with the mesh and the thickness.", "The cut leaves half of one plane on each side, and a face that ends in a whole plane can have very different values.", "The cut breaks 18.2 Sc–Au (2.93 Å), 18.2 Sc–Ga (3.17 Å), 6.1 Au–Au (2.99 Å) and 6.1 Sc–Zr (3.34 Å) bonds per nm², for the two new faces together.", "The slab is bare and stoichiometric. A learned potential (PET-OMat) chose its cut and starting positions, from which r²SCAN relaxed it. A reconstruction may have been missed, and no other thickness was tried.", "The values leave out spin–orbit coupling."], "values": {"surface_energy_J_per_m2": 1.38, "work_function_eV": 2.74, "tensile_surface_stress_averaged_over_directions_N_per_m": -0.8, "outer_atoms_move_out_from_slab_middle_A": {"Sc": -0.41}}, "structure": {"cell": {"a": 4.368, "c": 6.674}, "sites": [["Sc", "1a", 0, 0, 0], ["Zr", "1b", 0, 0, 0.5], ["Au", "2h", "1/3", "2/3", 0.2239], ["Ga", "2i", "2/3", "1/3", 0.2874]], "relaxed_in": "r²SCAN", "starting_structure": "a calculated one from the Open Quantum Materials Database", "slab": {"atoms": 24, "thickness_A": 13.3, "surface_cell": {"a": 4.37, "b": 7.56, "gamma": 90.0}}}, "ground_state": {"method": "r²SCAN", "program": "dft", "energy_above_hull_meV_per_atom": 22, "magnetic_order": "none"}, "notes_on_the_results": {"notes": ["Another cut of this face gives 1.31 J/m², as the mean of its two sides."]}, "run_times": {"this_property": ["The learned potential PET-OMat, first guess at the structure, which DFT may not use (6 atoms): 9 s on 4 vCPUs (AMD EPYC).", "The learned potential PET-OMat, screening and relaxations of candidate slabs, 3 runs (at most 112 atoms): from 45 s (1 face) to 3.8 min (12 faces) on 16 vCPUs, summing to 5.8 min.", "r²SCAN relaxation in a fixed cell, 6 runs (cell with vacuum): from 10 s (12 atoms, 81 k-points, 4 steps) to 7.2 min (60 atoms, 25 k-points, 6 steps) on 16 vCPUs (Intel Xeon), summing to 15 min.", "r²SCAN single point, 4 runs: from 32 s (6 atoms, 1,690 k-points) to 2.6 min (6 atoms, 1,820 k-points) on 4 vCPUs (Intel Xeon), summing to 5.6 min.", "r²SCAN single point, 8 runs: from 45 s (24 atoms, 104 k-points, cell with vacuum) to 4.2 min (60 atoms, 49 k-points, cell with vacuum) on 16 vCPUs (Intel Xeon), summing to 14 min.", "Together these used 9.7 vCPU-hours.", "These runs were for 6 cuts of its faces together."]}}